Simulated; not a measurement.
{"formula": "BaFe12O19", "space_group": "P6_3/mmc", "property": "the optical frequencies, with the atoms that move in each", "method": {"name": "lattice dynamics at Γ, starting from the crystal as relaxed in B3LYP", "program": "our DFT code", "as_run": ["Our DFT code calculated the vibrations at Γ by perturbation theory in B3LYP, for the relaxed crystal, in its magnetic order. The force constants come from a coarser k-mesh than usual, on which soft polar vibrations come out too soft."], "in_general": "The harmonic frequencies at the zone centre of the primitive cell are calculated in the ground state's own method and magnetic order, for a metal or an insulator. They leave out the longitudinal shift, anharmonicity and the rest of the zone, so they can't show that a crystal is stable. Against 15 or more crystals' measurements, r²SCAN's and HSE06's highest frequency was typically 2 or 3% off, more if soft. Our DFT code gives the force constants, or VASP the forces on displaced atoms, from which our own scripts take them. The scripts impose the crystal's symmetry and the acoustic sum rule, and find the modes."}, "notes": ["Our DFT code calculated the vibrations at Γ by perturbation theory in B3LYP, for the relaxed crystal, in its magnetic order. The force constants come from a coarser k-mesh than usual, on which soft polar vibrations come out too soft."], "caution": "Some of these results are doubtful; see the notes after them.", "values": {"lowest_optical_vibration_at_Γ_in_cm⁻¹": null, "highest_vibration_at_Γ_without_the_longitudinal_shift_in_cm⁻¹": null}, "structure": {"cell": {"a": 5.933, "c": 23.423}, "sites": [["Ba", "2c", "1/3", "2/3", 0.25], ["Fe", "2a", 0, 0, 0], ["Fe", "2b", 0, 0, 0.25], ["Fe", "4f", "1/3", "2/3", 0.5266], ["Fe", "4f", "1/3", "2/3", 0.6899], ["Fe", "12k", 0.1689, 0.3378, 0.1081], ["O", "4e", 0, 0, 0.1496], ["O", "4f", "1/3", "2/3", 0.0549], ["O", "6h", 0.819, 0.638, 0.25], ["O", "12k", 0.1575, 0.315, 0.5516], ["O", "12k", 0.4979, -0.0042, 0.1491]], "relaxed_in": "B3LYP", "starting_structure": "a measured one from the Crystallography Open Database"}, "notes_on_the_results": {"notes": ["This tool's values are printed only as calculated, and are too unsure to count as results. It has a soft vibration that may be polar, which may need a finer k-mesh than is used for a cell of this size.", "Optical vibrations at Γ in cm⁻¹, each with the element that has the largest share of its kinetic energy: 89i (91% Fe), 69i (91% Fe), 46 (×2, 71% Fe), 51 (×2, 48% Fe), 84 (×2, 79% Fe), 86 (×2, 70% Ba), 92 (70% Fe), 93 (77% Ba), 100 (×2, 57% Ba), 107 (89% Fe), 108 (82% Ba), 108 (89% Fe), 110 (93% Fe), 111 (93% Fe), 122 (×2, 77% Fe), 123 (×2, 89% Fe), 135 (69% Fe), 160 (×2, 90% Fe), 160 (×2, 70% Fe), 164 (×2, 94% Fe), 164 (×2, 85% Fe), 166 (×2, 74% Fe), 168 (×2, 88% Fe), 169 (×2, 92% Fe), 170 (×2, 91% Fe), 181 (96% O), 182 (96% O), 185 (85% Fe), 185 (76% Fe), 205 (×2, 74% Fe), 207 (86% Fe), 210 (×2, 75% Fe), 211 (91% Fe), 213 (×2, 68% Fe), 215 (80% Fe), 215 (88% Fe), 227 (×2, 56% O), 237 (×2, 62% O), 241 (×2, 57% Fe), 241 (×2, 86% O), 243 (×2, 53% O), 250 (×2, 61% O), 252 (76% Fe), 260 (99% O), 260 (99% O), 268 (×2, 89% O), 268 (×2, 85% O), 268 (×2, 69% O), 279 (×2, 76% O), 279 (55% O), 282 (×2, 59% Fe), 288 (84% Fe), 301 (×2, 57% Fe), 302 (100% O), 302 (100% O), 303 (78% Fe), 313 (×2, 59% Fe), 320 (×2, 77% O), 321 (57% O), 321 (87% Fe), 323 (×2, 64% O), 325 (64% Fe), 330 (×2, 92% O), 332 (67% Fe), 335 (×2, 87% O), 342 (×2, 81% Fe), 344 (63% O), 346 (×2, 85% Fe), 350 (56% O), 371 (×2, 89% O), 372 (×2, 94% O), 374 (×2, 89% O), 377 (×2, 94% O), 396 (×2, 90% O), 396 (64% O), 396 (×2, 89% O), 397 (×2, 89% O), 397 (×2, 89% O), 401 (69% O), 407 (94% O), 407 (94% O), 407 (56% O), 407 (71% O), 408 (94% O), 408 (94% O), 439 (52% O), 442 (×2, 89% O), 443 (×2, 89% O), 443 (×2, 81% O), 444 (×2, 82% O), 446 (66% O), 449 (58% O), 459 (58% O), 474 (86% O), 479 (82% O), 480 (84% O), 494 (93% O), 498 (91% O), 504 (×2, 93% O), 505 (×2, 89% O), 505 (×2, 90% O), 505 (×2, 91% O), 510 (×2, 89% O), 510 (×2, 86% O), 510 (×2, 91% O), 512 (×2, 89% O), 541 (×2, 77% O), 541 (×2, 77% O), 576 (85% O), 591 (×2, 96% O), 593 (×2, 97% O), 593 (×2, 97% O), 595 (×2, 98% O), 597 (89% O), 597 (89% O), 645 (79% O), 653 (99% O), 653 (98% O), 663 (91% O), 667 (92% O), 669 (93% O), 672 (93% O), 678 (99% O), 679 (99% O), 701 (99% O), 701 (99% O). In a polar crystal these are the transverse frequencies.", "An imaginary frequency means that in B3LYP the crystal would distort along that vibration. Moving the atoms along the vibration at 89i cm⁻¹ would lower the space group to P6_3mc.", "By site, the lowest vibration's kinetic energy is 89% Fe2.", "With an imaginary vibration, no element's frequency in step with its copies is given, nor the root mean square of all."]}, "run_times": {"this_calculation": ["Our DFT code, B3LYP DFPT Γ-point phonons with their ground state (64 atoms, 9 k-points, spin-polarised): 2.2 h on 32 vCPUs (AMD EPYC)."]}}